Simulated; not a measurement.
{"formula": "Fe4Ni15Ru", "space_group": "P4/mmm", "property": "Mössbauer parameters", "of": {"nucleus": "99Ru"}, "method": {"name": "r²SCAN", "program": "dft", "known_error": "In our tests its isomer shifts missed 11 measured ones by 0.06 mm/s on average, of a range of 1.9."}, "notes": ["The parameters are for atoms at rest. Velocities are for the γ ray of 89.4 keV. The coupling is eQVzz, for the excited level's tabulated quadrupole moment Q of +231 mb (Stone, IAEA, INDC(NDS)-0833, 2021).", "The hyperfine field rests on the calculated magnetic order, leaves out its orbital and dipolar parts, which can be as large, and isn't given as a value. In our tests on two oxides, with parallel spins, it was 0.9 and 2.9 times the measured one.", "The isomer shift is against Ru metal, from the density at the nucleus by a straight line that is fitted to the measured shifts of 11 sites. Four of those are complex ions, which we calculated in salts of our own choice. We haven't compared this nucleus's calculated couplings with measured ones.", "The gradients are those of the magnetic state, whose order, uneven filling of the orbitals or slight distortion can give a site a gradient or an asymmetry that the structure's symmetry forbids.", "The remaining notes are on the crystal's structure and ground state.", "r²SCAN puts the magnetic metals Cr, Fe and Co too low in energy beside many of their compounds, so one that has been made can seem unstable, most of all where that element is among its competing phases.", "r²SCAN can give a metal moments that are too large, or that the real one lacks, and can choose the wrong order."], "caution": "Some of these results are doubtful; see the notes after them.", "structure": {"cell": {"a": 3.532, "c": 17.641}, "sites": [["Fe", "2g", 0, 0, 0.2033], ["Fe", "2g", 0, 0, 0.401], ["Ni", "1c", 0.5, 0.5, 0], ["Ni", "2e", 0, 0.5, 0.5], ["Ni", "2h", 0.5, 0.5, 0.2026], ["Ni", "2h", 0.5, 0.5, 0.4009], ["Ni", "4i", 0, 0.5, 0.1037], ["Ni", "4i", 0, 0.5, 0.3019], ["Ru", "1a", 0, 0, 0]], "relaxed_in": "r²SCAN", "starting_structure": "a calculated one from the Alexandria database"}, "values": {"sites": {"Ru": {"isomer_shift_mm_per_s": -0.05, "quadrupole_coupling_mm_per_s": 0.04, "Vzz_1e21_V_per_m2": 0.47, "asymmetry": 0, "Vzz_axis": "along c", "contact_hyperfine_field_T": null}}}, "ground_state": {"method": "r²SCAN", "program": "dft", "energy_above_hull_meV_per_atom": 22, "magnetic_order": "ferromagnetic"}, "notes_on_the_results": {"notes": ["At Ru, a coarser mesh of k-points changes the quadrupole coupling by 0.01 mm/s.", "At Ru the calculation gives a contact hyperfine field of −45.6 T, counted as positive along the crystal's net spin moment.", "By Löwdin's projections, Ru's d orbitals hold 7.40 electrons, and dxy + dx²−y² − (dxz + dyz)/2 − dz² is +0.03, with z along the axis of Vzz. These counts move charge from anions to cations, so they compare only between sites with like neighbours, and to about 0.03 electron. A positive imbalance makes Vzz more positive, but uneven p orbitals, which aren't counted, often outweigh it.", "The remaining notes are on the crystal's structure and ground state.", "The ground state leaves out spin–orbit coupling, which is strong on Ru, and can change or remove the moments, and with them the order and any gap."]}, "run_times": {"this_property": ["r²SCAN single point with electric field gradients, 2 runs (20 atoms, spin-polarised): 82 s (392 k-points) and 3.5 min (900 k-points) on 16 vCPUs (Intel Xeon).", "r²SCAN single point (20 atoms, 1,014 k-points, spin-polarised): 6.3 min on 16 vCPUs (Intel Xeon).", "Together these used 3.0 vCPU-hours."]}}